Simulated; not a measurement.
{"series": "RhCl3* + Al* → RhCl2* + AlCl*, on the clean faces of conductors", "what_changes": "the face", "about": "These values are gathered from the members' own records, and the series may have further members that aren't given here. A pair of members is compared in the methods that have both. The methods disagree on it if two put it in opposite orders, each by more than any stated margin, and it's otherwise too close to tell if one is within that margin. Signs are counted likewise. A percentage is null where the mean size is within the margin. Agreement between methods doesn't show that they're right.", "quantities": [{"quantity": "the reaction's energy, in eV", "methods_and_checks": ["Plane-wave PAW DFT. rev-vdW-DF2 made the structures and vibrations, from starts that learned potentials proposed, and r²SCAN+rVV10, optB88-vdW and RPBE are single points on those structures. optB88-vdW is close kin to rev-vdW-DF2, so their agreement shows little, and RPBE has no dispersion, so it binds large fragments too weakly. A star marks what is adsorbed. Each fragment is alone in its cell on a clean face, where a film that grows is crowded and rough. Energies are electronic, with no zero-point energy unless they say so. Against 9 binding energies of H, O and small molecules on Ru, Rh and Ir, derived from measurements, the mean absolute error was 0.33 eV (29% of the mean size) in rev-vdW-DF2, 0.49 (43%) in r²SCAN+rVV10, 0.33 (29%) in optB88-vdW and 0.29 (25%) in RPBE. In rev-vdW-DF2, all of them were too strong. RPBE's error is mostly that of NH₃ and two alkanes, which it binds too weakly or not at all. In rev-vdW-DF2, 7 differences between them of over 0.2 eV (0.61 on average) were 25% off, and 100% had the right sign. So rev-vdW-DF2 missed our pass mark (0.2 eV and 25%, with differences under 50% off and 85% right in sign). Trends between faces are barely tested. No measured case had a halogen, a precursor or a large ligand, or was on Mo or a compound. In all 26 whole reactions that were checked against tabulated enthalpies (of metal halides, carbonyls and RuO₄), all four methods put the way from the gaseous precursor to the film too far uphill, by a mean 1.6 to 1.9 eV a molecule (47% to 57% of the mean size). Their spread doesn't show this error, and how it's shared among the steps is unknown."], "members": [{"member": "Rh(111)", "rev-vdW-DF2": -0.83, "r²SCAN+rVV10": -0.9, "optB88-vdW": -0.85, "RPBE": -1.29}, {"member": "RhAl(110)", "rev-vdW-DF2": -1.7, "r²SCAN+rVV10": -1.72, "optB88-vdW": -1.74, "RPBE": -2.14}], "agreement": {"margin": 0.05, "all methods but RPBE": {"on_each_member's_sign": {"agree": 2, "disagree": 0}, "on_each_pair's_order": {"agree": 1, "disagree": 0}}, "all methods": {"on_each_member's_sign": {"agree": 2, "disagree": 0}, "on_each_pair's_order": {"agree": 1, "disagree": 0}}, "r²SCAN+rVV10 against rev-vdW-DF2": {"on_each_member's_sign": {"agree": 2, "disagree": 0}, "on_each_pair's_order": {"agree": 1, "disagree": 0}, "mean_difference": -0.045, "mean_absolute_difference_as_percent_of_the_mean_size": 3.6, "mean_absolute_difference_in_changes_between_members_as_percent_of_their_mean_size": 5.7}, "optB88-vdW against rev-vdW-DF2": {"on_each_member's_sign": {"agree": 2, "disagree": 0}, "on_each_pair's_order": {"agree": 1, "disagree": 0}, "mean_difference": -0.03, "mean_absolute_difference_as_percent_of_the_mean_size": 2.4, "mean_absolute_difference_in_changes_between_members_as_percent_of_their_mean_size": 2.3}, "RPBE against rev-vdW-DF2": {"on_each_member's_sign": {"agree": 2, "disagree": 0}, "on_each_pair's_order": {"agree": 1, "disagree": 0}, "mean_difference": -0.45, "mean_absolute_difference_as_percent_of_the_mean_size": 35.6, "mean_absolute_difference_in_changes_between_members_as_percent_of_their_mean_size": 2.3}}}, {"quantity": "the barrier, as the rise from the reactants to the highest of them, the top and the products, in eV", "methods_and_checks": ["Plane-wave PAW DFT. rev-vdW-DF2 made the structures and vibrations, from starts that learned potentials proposed, and r²SCAN+rVV10, optB88-vdW and RPBE are single points on those structures. optB88-vdW is close kin to rev-vdW-DF2, so their agreement shows little, and RPBE has no dispersion, so it binds large fragments too weakly. A star marks what is adsorbed. Each fragment is alone in its cell on a clean face, where a film that grows is crowded and rough. Energies are electronic, with no zero-point energy unless they say so. Against 15 barriers of small molecules on Ru, Rh, Ir and NiAl, derived from measurements (three are those of functionals that match molecular beams, one of them RPBE), the mean absolute error was 0.41 eV (46% of the mean size) in rev-vdW-DF2, 0.50 (55%) in r²SCAN+rVV10, 0.35 (39%) in optB88-vdW and 0.16 (18%) in RPBE. On average rev-vdW-DF2 put the 7 from the gas 0.56 eV (77%) too low, the 5 splittings on the surface 0.29 eV (31%) too low and the 3 recombinations 0.28 eV (22%) too high. In rev-vdW-DF2, 29 differences between them of over 0.2 eV (0.87 on average) were 58% off, and 86% had the right sign. So rev-vdW-DF2 missed our pass mark (0.2 eV and 25%, with differences under 50% off and 85% right in sign). RPBE met it. Trends between faces are barely tested. No measured case had a halogen, a precursor or a large ligand, or was on Mo or a silicide. In all 26 whole reactions that were checked against tabulated enthalpies (of metal halides, carbonyls and RuO₄), all four methods put the way from the gaseous precursor to the film too far uphill, by a mean 1.6 to 1.9 eV a molecule (47% to 57% of the mean size). Their spread doesn't show this error, and how it's shared among the steps is unknown."], "members": [{"member": "Rh(111)", "note": "On the lowest proposed path DFT found no saddle, and its start relaxed straight to the products. The minimum just after the top lies 0.21 eV below the products apart, so the way back from there is that much higher.", "rev-vdW-DF2": 0.0, "r²SCAN+rVV10": 0.0, "optB88-vdW": 0.0, "RPBE": 0.0}, {"member": "RhAl(110)", "note": "In DFT a rough band between a minimum of the reactants and one of the products showed no saddle above both, so the top is the highest minimum on it. The minimum just before the top, with the reactants side by side, lies 0.40 eV below them apart, so the barrier from there is that much higher.", "rev-vdW-DF2": 0.0, "r²SCAN+rVV10": 0.0, "optB88-vdW": 0.0, "RPBE": 0.0}], "agreement": {"margin": 0.05, "all methods but RPBE": {"on_each_member's_sign": {"agree": 0, "disagree": 0, "too_close_to_tell": 2}, "on_each_pair's_order": {"agree": 0, "disagree": 0, "too_close_to_tell": 1}}, "all methods": {"on_each_member's_sign": {"agree": 0, "disagree": 0, "too_close_to_tell": 2}, "on_each_pair's_order": {"agree": 0, "disagree": 0, "too_close_to_tell": 1}}, "r²SCAN+rVV10 against rev-vdW-DF2": {"on_each_member's_sign": {"agree": 0, "disagree": 0, "too_close_to_tell": 2}, "on_each_pair's_order": {"agree": 0, "disagree": 0, "too_close_to_tell": 1}, "mean_difference": 0.0, "mean_absolute_difference_as_percent_of_the_mean_size": null, "mean_absolute_difference_in_changes_between_members_as_percent_of_their_mean_size": null}, "optB88-vdW against rev-vdW-DF2": {"on_each_member's_sign": {"agree": 0, "disagree": 0, "too_close_to_tell": 2}, "on_each_pair's_order": {"agree": 0, "disagree": 0, "too_close_to_tell": 1}, "mean_difference": 0.0, "mean_absolute_difference_as_percent_of_the_mean_size": null, "mean_absolute_difference_in_changes_between_members_as_percent_of_their_mean_size": null}, "RPBE against rev-vdW-DF2": {"on_each_member's_sign": {"agree": 0, "disagree": 0, "too_close_to_tell": 2}, "on_each_pair's_order": {"agree": 0, "disagree": 0, "too_close_to_tell": 1}, "mean_difference": 0.0, "mean_absolute_difference_as_percent_of_the_mean_size": null, "mean_absolute_difference_in_changes_between_members_as_percent_of_their_mean_size": null}}}]}